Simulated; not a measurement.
{"material": "amorphous Ta₆₉Si₃₁ oxide", "family": "optical oxide films and glasses", "design": {"base": "Ta", "second": "Si", "second_percent": 31, "third": null, "third_percent": 0, "fourth": null, "fourth_percent": 0}, "nominal_atomic_percent": {"O": 70.1, "Si": 9.27, "Ta": 20.63}, "method": "One cell of this glass, which learned potentials quenched from the melt and DFT then relaxed. One cell's values scatter about the glass's. Springs kept the hot anions from pairing. So fast a quench leaves more disorder than a real glass has, and the composition may really crystallise or unmix. VASP then calculated the cells in r²SCAN+rVV10 at one k-point, without spin. A cell counts as relaxed if no force is over 0.15 eV/Å. A learned potential proposes how the ions follow a strain or a field, and directions in which it slides are pinned. That can leave one cell's modulus a fifth too high. The moduli are Voigt's averages, an upper bound. Neighbours are counted within 1.32 times the cation's usual distance to its three nearest anions, and their means are over the cations. The mean bond length averages each kind of bond's median. The formation energy is from the elements' crystals and molecules, whose runs had their own cutoff and k-meshes, with no correction. The electrons' responses are plain r²SCAN's. The spectrum is of independent electrons on a finer mesh, with the empty bands raised by HSE06's shift. Tauc's line is fitted where α is 30,000 to 200,000 per cm, and no gap is given where it ends well below the cells' lowest transitions. The index is at 633 nm, from ε∞ in a finite field, with that spectrum's dispersion.", "check_against_measurements": {"summary": "Against measurements on dense films and bulk glasses of oxides and oxynitrides, this method's mean error, and its root-mean-square error in a change, were: density 1% low and 5% (45 cases); Young's modulus 18% low and 21% (29 cases); index 1% high and 3% (34 cases); dielectric constant κ 3% low and 37% (76 cases); Tauc gap 13% low and 23% (31 cases, and 1 with no value). Over amorphous materials of all sorts, they were 1% high and 2% for 50 bond lengths, and 1% high and 13% for 53 coordination numbers. No formation energy or thermal conductivity was compared.", "properties": {"density": {"bar": "met", "least_change_taken_as_resolved": "12%"}, "Young's modulus": {"bar": "missed, with an error in a change of 21% (23% among films), against a bar of 11% and 64% for predicting no change", "least_change_taken_as_resolved": "26%"}, "refractive index": {"bar": "missed, with an error in a change of 4.1% among films, against a bar of 3.5% and 19% for predicting no change", "least_change_taken_as_resolved": "7%"}, "dielectric constant κ": {"bar": "missed, with an error in a change of 37% (45% among films), against a bar of 15% and 90% for predicting no change", "least_change_taken_as_resolved": "57%"}, "Tauc gap": {"bar": "missed, with an error in a change of 23%, against a bar of 9% and 39% for predicting no change", "least_change_taken_as_resolved": "26%"}, "mean bond length": {"bar": "missed, with an error in a change of 2.7% among films, against a bar of 2% and 22% for predicting no change", "least_change_taken_as_resolved": "4%"}, "mean coordination number": {"bar": "missed, with an error in a change of 13% (15% among films), against a bar of 10% and 69% for predicting no change", "least_change_taken_as_resolved": "17%"}}}, "atoms_in_the_cell": {"O": 68, "Si": 9, "Ta": 20}, "density_g_per_cm3": 5.902, "youngs_modulus_gpa": 81.899, "mean_coordination": 5.069, "mean_bond_length_angstrom": 1.861, "formation_energy_ev_per_atom": -2.982, "static_dielectric_constant": 12.447, "refractive_index": 1.904, "tauc_gap_ev": 4.983, "bulk_modulus_gpa": 58.421, "shear_modulus_gpa": 32.336, "electronic_dielectric_constant": 3.501, "hse06_gap_between_levels_at_gamma_ev": 4.824, "failures": [], "structure_from_the_learned_potential": {"cubic_cell_side_angstrom": 11.19, "positions_angstrom": {"O": [[3.898, 2.252, 5.651], [1.942, 5.164, 11.176], [7.7, 0.248, 7.651], [2.986, 4.499, 5.002], [3.686, 5.431, 2.474], [0.141, 7.931, 9.406], [9.892, 2.52, 3.929], [9.056, 10.723, 2.788], [5.788, 1.091, 9.854], [8.06, 4.357, 3.474], [1.93, 3.272, 2.088], [5.665, 6.916, 9.159], [4.749, 7.751, 3.615], [11.011, 10.419, 11.003], [4.289, 2.763, 0.713], [9.343, 11.128, 9.324], [4.678, 7.992, 1.009], [7.341, 6.879, 10.989], [9.945, 6.509, 7.557], [0.437, 4.88, 6.363], [2.787, 6.691, 6.055], [6.548, 9.565, 9.73], [10.34, 1.602, 1.315], [3.243, 7.548, 9.791], [9.568, 5.073, 10.231], [3.96, 0.671, 3.706], [0.472, 1.721, 9.885], [9.602, 3.912, 7.959], [0.795, 8.129, 6.91], [9.683, 9.108, 7.579], [7.529, 2.051, 1.839], [9.084, 5.869, 1.523], [3.172, 9.233, 5.718], [10.851, 4.611, 3.398], [8.098, 0.129, 0.2], [2.665, 0.089, 7.324], [5.541, 0.397, 1.194], [1.458, 10.329, 4.385], [2.648, 0.671, 1.113], [10.845, 3.971, 0.929], [6.432, 9.559, 2.379], [0.705, 1.023, 3.197], [1.678, 5.786, 8.53], [10.766, 8.877, 4.674], [5.113, 10.968, 6.184], [6.968, 7.146, 2.303], [7.244, 4.308, 9.309], [0.021, 0.613, 7.589], [1.885, 3.045, 7.573], [4.141, 4.505, 7.363], [6.533, 4.623, 0.942], [1.962, 7.336, 3.802], [6.35, 2.637, 5.94], [3.896, 9.925, 10.819], [8.926, 2.413, 10.031], [4.433, 5.066, 10.788], [9.689, 0.018, 5.441], [0.004, 6.677, 0.345], [1.844, 8.313, 0.439], [5.289, 5.584, 4.954], [9.145, 8.391, 0.953], [4.387, 9.333, 7.977], [9.211, 4.783, 5.597], [3.076, 1.336, 9.642], [5.358, 3.128, 3.624], [3.09, 9.586, 2.292], [6.78, 0.622, 3.856], [0.183, 9.511, 2.263]], "Si": [[3.779, 10.262, 6.771], [10.729, 7.889, 7.877], [8.844, 3.889, 9.389], [9.512, 4.092, 4.177], [10.219, 5.36, 0.499], [8.134, 7.122, 1.183], [10.115, 5.033, 6.901], [5.684, 8.139, 2.374], [3.316, 8.955, 0.839]], "Ta": [[5.395, 1.21, 5.006], [1.475, 8.506, 5.167], [2.281, 4.968, 6.851], [10.592, 10.592, 3.875], [3.635, 6.299, 4.257], [1.608, 6.722, 10.124], [4.876, 8.559, 9.538], [4.888, 3.874, 5.757], [3.211, 4.311, 1.079], [6.195, 5.465, 10.384], [7.308, 0.062, 9.588], [6.749, 3.557, 2.458], [0.064, 2.889, 2.483], [2.456, 0.093, 2.898], [1.697, 1.417, 8.344], [10.187, 1.037, 10.753], [11.003, 8.797, 0.663], [4.231, 1.016, 11.187], [7.285, 0.06, 2.088], [9.55, 10.958, 7.33]]}}, "structure_relaxed_by_dft": {"cubic_cell_side_angstrom": 11.174, "positions_angstrom": {"O": [[3.828, 2.139, 5.476], [2.037, 5.438, 0.279], [7.48, 10.823, 7.578], [2.963, 4.473, 5.041], [3.817, 5.466, 2.638], [0.201, 7.697, 9.146], [9.911, 2.193, 3.818], [9.074, 10.902, 2.664], [5.694, 1.059, 9.627], [8.131, 4.165, 3.558], [2.061, 3.349, 2.048], [5.731, 6.937, 9.161], [4.716, 7.803, 3.745], [10.63, 10.281, 10.733], [4.299, 2.804, 0.622], [9.092, 0.654, 8.953], [4.608, 7.916, 1.076], [7.38, 6.995, 11.138], [9.724, 6.382, 7.415], [0.474, 4.937, 6.459], [3.025, 6.535, 6.335], [6.513, 9.491, 9.899], [10.573, 1.658, 1.232], [3.232, 7.574, 9.755], [9.56, 5.338, 10.304], [3.994, 0.66, 3.47], [0.385, 1.567, 9.753], [9.777, 3.87, 8.203], [0.534, 7.923, 6.574], [9.608, 9.012, 7.665], [7.546, 2.025, 1.746], [9.11, 5.938, 1.689], [2.937, 9.079, 5.73], [10.841, 4.408, 3.593], [8.16, 0.139, 0.034], [2.731, 0.007, 7.295], [5.593, 0.42, 0.996], [1.417, 10.536, 4.411], [2.628, 0.663, 1.008], [10.945, 4.186, 0.966], [6.382, 9.523, 2.272], [0.864, 1.256, 3.21], [1.816, 5.514, 8.734], [10.607, 9.204, 4.399], [5.0, 10.753, 5.896], [6.916, 7.128, 2.466], [7.329, 4.415, 9.342], [0.08, 0.225, 7.55], [1.78, 2.882, 7.427], [4.162, 4.214, 7.395], [6.62, 4.67, 0.991], [1.886, 7.25, 3.934], [6.283, 2.463, 5.907], [3.925, 9.89, 10.792], [9.029, 2.731, 10.461], [4.517, 5.187, 10.843], [9.544, 0.18, 5.466], [11.154, 6.887, 0.39], [1.786, 8.457, 0.374], [5.306, 5.511, 5.058], [9.166, 8.473, 1.291], [4.468, 9.266, 7.856], [9.264, 4.201, 5.777], [3.02, 1.33, 9.565], [5.374, 3.099, 3.563], [3.081, 9.531, 2.301], [6.748, 0.577, 3.703], [0.376, 10.046, 2.131]], "Si": [[3.727, 10.107, 6.659], [10.593, 7.72, 7.723], [8.922, 4.045, 9.559], [9.519, 3.714, 4.275], [10.222, 5.549, 0.589], [8.129, 7.194, 1.394], [10.126, 4.861, 6.966], [5.608, 8.109, 2.44], [3.309, 8.944, 0.826]], "Ta": [[5.335, 1.1, 4.864], [1.209, 8.634, 4.972], [2.322, 4.842, 6.962], [10.518, 11.087, 3.819], [3.659, 6.341, 4.493], [1.605, 6.75, 10.123], [4.873, 8.567, 9.48], [4.852, 3.746, 5.717], [3.374, 4.469, 1.158], [6.291, 5.577, 10.434], [7.185, 0.006, 9.445], [6.802, 3.518, 2.445], [0.235, 2.994, 2.4], [2.416, 0.078, 2.806], [1.635, 1.27, 8.255], [10.04, 1.097, 10.721], [10.968, 8.965, 0.776], [4.173, 1.079, 11.078], [7.236, 0.036, 1.941], [9.458, 10.843, 7.28]]}}, "run_times": ["melt and quench on the learned potential PET-MAD-S 1.6 (with VASP's single points, to correct its pressure), 6 runs (97 atoms): 3,244 to 5,644 s each on 4 vCPUs (Intel Xeon).", "r²SCAN+rVV10 relaxation in VASP, 6 runs (97 atoms): 358 to 1,249 s each on 16 vCPUs (AMD EPYC, Intel Xeon).", "r²SCAN response to a field in VASP, 4 runs (97 atoms): 1,051 to 2,048 s each on 16 vCPUs (AMD EPYC, Intel Xeon).", "r²SCAN+rVV10 force constants in VASP, 4 runs (97 atoms): 510 to 907 s each on 16 vCPUs (AMD EPYC, Intel Xeon).", "r²SCAN+rVV10 elastic constants in VASP, 6 runs (97 atoms): 760 to 1,517 s each on 16 vCPUs (AMD EPYC, Intel Xeon).", "HSE06 levels in VASP, 4 runs (97 atoms): 183 to 282 s each on 16 vCPUs (AMD EPYC, Intel Xeon).", "r²SCAN optical spectrum in VASP, 4 runs (97 atoms): 427 to 927 s each on 16 vCPUs (AMD EPYC, Intel Xeon).", "r²SCAN response to a field in VASP (again, by damped steps, as the Born charges had missed their sum rule), 2 runs (97 atoms): 2,584 to 3,158 s each on 16 vCPUs (AMD EPYC)."]}